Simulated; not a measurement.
{"formula": "WNi4", "space_group": "I4/m", "property": "phonon spectrum", "method": {"name": "harmonic phonons by finite displacements in r²SCAN", "program": "The DFT code for the forces and phonopy 4.13 for the interpolation, with our own scripts for the force constants and sums", "known_error": "In our tests on crystals that r²SCAN makes metals without moments, the entropy at 298 K was typically 2% from the measured one and at worst 13% too low (13 crystals), the highest optical frequency at Γ, without any longitudinal shift, typically 4% and at worst 14% (14), and the zone's boundary wasn't tested."}, "notes": ["The force constants are from frozen waves at 4 distinct wavevectors, on a superlattice that is at least 7 Å across.", "The electrons are smeared by 0.15 eV, which weakens any anomaly that comes from the Fermi surface.", "On a superlattice under 10 Å across the displacements may be off by 5% or more, since it has few of the long waves on which they rest.", "The sums over the modes are given whether or not the crystal survives to each temperature, and leave out anharmonicity, thermal expansion and the electrons' part.", "The k-points can move a metal's low modes far: in our tests a denser mesh raised one by half in one metal, and made a large imaginary one real in another.", "An instability that the Fermi surface causes between the calculated wavevectors could be missed, as could a weak one to a uniform strain.", "The Debye temperature is that of a Debye spectrum with the same mean frequency, and can lie far from the usual one, which rests on the sound waves.", "The dispersion's lines are in the reciprocal axes of the conventional cell, and run from Γ up to the wave that doubles the primitive cell. A point with * is interpolated, which is least sure for the lowest branches, and can make a real mode imaginary. On a superlattice under 10 Å across, a low mode with * can be off by half or more, as one was in our test of HfVGe.", "Wavevectors q are in the reciprocal axes of the conventional cell.", "The values leave out spin–orbit coupling."], "structure": {"cell": {"a": 5.685, "c": 3.514}, "sites": [["W", "2a", 0, 0, 0], ["Ni", "8h", 0.1989, 0.4006, 0]], "relaxed_in": "r²SCAN", "starting_structure": "a measured one from the Crystallography Open Database"}, "values": {"has_imaginary_modes": false, "highest_frequency_cm-1": 286, "optical_frequencies_at_gamma_cm-1": [180, 181, 181, 219, 221, 222, 245, 245, 246, 246, 266, 270], "frequencies_at_zone_boundary_cm-1": {"q = (1/2, 1/2, 0)": [90, 115, 139, 158, 161, 187, 194, 206, 208, 228, 230, 238, 259, 261, 273], "q = (1/2, 0, 1/2)": [108, 125, 130, 154, 168, 172, 182, 193, 203, 238, 240, 249, 259, 279, 284], "q = (0, 0, 1)": [129, 140, 140, 160, 182, 183, 195, 195, 209, 209, 239, 239, 243, 272, 283]}, "dispersion_cm-1": {"(ζ, 0, 0)": {"ζ = 0": [0, 0, 0, 180, 181, 181, 219, 221, 222, 245, 245, 246, 246, 266, 270], "ζ = 1/4*": [41, 51, 79, 174, 177, 180, 212, 214, 217, 238, 241, 252, 253, 265, 269], "ζ = 1/2*": [83, 95, 135, 167, 171, 182, 200, 203, 213, 224, 227, 253, 260, 263, 273], "ζ = 3/4*": [120, 123, 141, 167, 172, 188, 197, 209, 210, 212, 214, 244, 254, 270, 280], "ζ = 1": [129, 140, 140, 160, 182, 183, 195, 195, 209, 209, 239, 239, 243, 272, 283]}, "(ζ, ζ, 0)": {"ζ = 0": [0, 0, 0, 180, 181, 181, 219, 221, 222, 245, 245, 246, 246, 266, 270], "ζ = 1/8*": [27, 36, 58, 177, 178, 180, 216, 217, 218, 241, 245, 249, 249, 265, 269], "ζ = 1/4*": [53, 71, 110, 166, 174, 178, 207, 209, 215, 234, 242, 254, 256, 257, 271], "ζ = 3/8*": [78, 100, 149, 150, 165, 179, 197, 205, 211, 229, 239, 243, 257, 260, 273], "ζ = 1/2": [90, 115, 139, 158, 161, 187, 194, 206, 208, 228, 230, 238, 259, 261, 273]}, "(0, 0, ζ)": {"ζ = 0": [0, 0, 0, 180, 181, 181, 219, 221, 222, 245, 245, 246, 246, 266, 270], "ζ = 1/4*": [90, 90, 120, 168, 168, 169, 189, 216, 216, 219, 230, 264, 270, 270, 274], "ζ = 1/2*": [128, 128, 135, 170, 171, 171, 195, 196, 196, 206, 220, 272, 274, 274, 277], "ζ = 3/4*": [130, 139, 139, 172, 174, 179, 179, 189, 205, 205, 254, 257, 257, 260, 284], "ζ = 1": [129, 140, 140, 160, 182, 183, 195, 195, 209, 209, 239, 239, 243, 272, 283]}}, "density_of_states": {"bin_width_cm-1": 20, "percent_of_modes": [0, 0, 0, 1, 2, 6, 8, 5, 13, 13, 13, 9, 10, 16, 3]}, "mean_frequency_cm-1": 198, "mean_frequency_by_element_cm-1": {"W": 141, "Ni": 212}, "debye_temperature_of_the_mean_frequency_K": 379, "widest_gap_cm-1": 0, "zero_point_energy_meV_per_atom": 36.8, "vibrational_free_energy_meV_per_atom": {"50 K": 37, "100 K": 34, "200 K": 20, "298 K": -4, "600 K": -122, "1000 K": -336}, "vibrational_entropy_J_per_K_mol_atoms": {"50 K": 1.4, "100 K": 7.3, "200 K": 19.5, "298 K": 28.3, "600 K": 45.0, "1000 K": 57.6}, "isochoric_heat_capacity_J_per_K_mol_atoms": {"50 K": 4.1, "100 K": 13.4, "200 K": 21.0, "298 K": 23.0, "600 K": 24.4, "1000 K": 24.8}, "isochoric_specific_heat_at_298_K_J_per_g_K": 0.275, "mean_on_site_force_constant_N_per_m": {"W": 236, "Ni": 164}, "rms_displacement_along_one_axis_at_298_K_Å": {"W": 0.053, "Ni": 0.062}, "rms_displacement_along_one_axis_at_0_K_Å": {"W": 0.027, "Ni": 0.038}, "rms_displacement_by_axis_at_298_K_Å": {"W": {"c": 0.053, "perpendicular to c": 0.054}, "Ni": {"c": 0.062, "perpendicular to c": 0.062}}}, "measured": ["Measured: heat capacity 29 cal/(mol K) (298 K)."], "ground_state": {"method": "r²SCAN", "program": "dft", "energy_above_hull_meV_per_atom": 0, "magnetic_order": "none"}, "notes_on_the_results": {"notes": ["The zone's boundary is listed only where a wave doubles the cell. The softest mode there has 73% of its kinetic energy on W and 27% on Ni, and moves the atoms mostly perpendicular to c. W moves furthest.", "The spectrum has no gap wider than 6 cm⁻¹."]}, "run_times": {"this_property": ["r²SCAN single point (5 atoms, 1,440 k-points): 8 s on 4 vCPUs (AMD EPYC).", "r²SCAN single point, 24 runs: from 16 s (5 atoms, 1,440 k-points) to 88 s (10 atoms, 720 k-points) on 16 vCPUs, summing to 19 min.", "phonopy, phonon spectrum and thermal properties from given force constants (5 atoms): 2 s on 4 vCPUs (Intel Xeon).", "phonopy, phonon density of states from given force constants (5 atoms): 1 s on 4 vCPUs (Intel Xeon).", "phonopy, phonon dispersion from given force constants (5 atoms): 1 s on 4 vCPUs (Intel Xeon).", "Together these used 5.2 vCPU-hours."]}}